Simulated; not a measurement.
{"formula": "Mg2Al2S5", "space_group": "P-3m1", "property": "point defect", "of": {"defect": "Mg vacancy"}, "method": {"name": "HSE06 supercell at one k-point, with the atoms held where r²SCAN+rVV10 left them after a search in PBEsol, and corrected for its size", "program": "VASP 6.6.1, with our DFT code for the band gap and the permittivities, and pydefect 0.10.1 for the correction", "known_error": "This sort of defect wasn't checked systematically, but donors' levels deeper than 0.1 eV were 0.3 eV from measured ones on average, and anion vacancies' 0.5 eV; it binds localised holes less deeply than our study in r²SCAN, by up to 2 eV in the widest gaps."}, "notes": ["Charges from +4 to −2 were calculated, in a supercell of 63 atoms whose images lie 9.7 Å apart. There, at one mean-value k-point, away from Γ, VASP relaxed 30 defect structures with PBEsol, and then, with r²SCAN+rVV10, the best at each charge that the defect held. A relaxation stops, often at its first step in the second functional, once it is predicted to gain under 4 meV more in the first or 8 meV in the second, and that gain is counted. One that runs out of steps may have up to 50 meV left. The size correction (after Kumagai and Oba) uses a static permittivity of 6.6 to 9.6 by axis.", "At a charge of 0 or above, the vacancy's holes can bond the anions around it in many ways. So further starting structures brought those anions together, or moved one towards the empty site. The most promising new structures, if any, were also relaxed in r²SCAN+rVV10, and count where it finds them clearly lower. A still lower one isn't ruled out.", "Only the nearest neighbours are listed, so longer bonds may be left out.", "The remaining notes are on the crystal's structure and ground state.", "The gap in r²SCAN+rVV10 is typically 20 to 30% too narrow, by our tests."], "caution": "Some of these results are doubtful; see the notes after them.", "values": {"host_band_gap_eV": 2.94, "stable_charges": null, "transition_levels": [{"charges": "+2/0", "above_valence_band_eV": null, "below_conduction_band_eV": null}, {"charges": "0/-2", "above_valence_band_eV": 1.04, "below_conduction_band_eV": 1.89}]}, "structure": {"cell": {"a": 3.683, "c": 15.205}, "sites": [["Mg", "2d", "1/3", "2/3", 0.0992], ["Al", "2d", "1/3", "2/3", 0.6692], ["S", "1a", 0, 0, 0], ["S", "2d", "1/3", "2/3", 0.3934], ["S", "2d", "1/3", "2/3", 0.811]], "relaxed_in": "r²SCAN+rVV10", "starting_structure": "a calculated one, made by putting other elements into a structure from the Materials Project or the Crystallography Open Database and relaxing it with the learned potential PET-OMat"}, "ground_state": {"method": "r²SCAN+rVV10", "program": "our DFT code", "energy_above_hull_meV_per_atom": 29, "magnetic_order": "none"}, "notes_on_the_results": {"notes": ["VASP then ran HSE06 on seven of the defect's structures and on the perfect cell, with the atoms held. Those are the states that were stable in r²SCAN or might become so, and the hybrid hasn't tested any other charge. The valence-band top is the perfect cell's highest level, moved by r²SCAN's step from its k-point to the true top, and the gap of 2.9 eV is HSE06's by our DFT code.", "As the Fermi level rises through the gap, the defect's charge seems to go from +2 to 0, then −2. (+2/0) isn't settled: at a charge of +1, its electron might trap itself in so polar a crystal, and no distortion that would trap it was calculated. Whatever that state's energy, the charges +2 and 0 cross 0.58 eV above the valence-band top and 2.36 eV below the conduction-band bottom. The charge of 0 may not be stable at all, since the state at a charge of +1 may lie lower. (0/−2) lies 1.04 eV above the valence-band top and 1.89 eV below the conduction-band bottom. It takes more than one electron at once (negative U), and there the charge −1 lies 0.14 eV higher.", "Counting from the valence-band top, the study from r²SCAN+rVV10's energies, in the same gap, has (+3/+2) at 0.06 eV; (+2/0) unsettled at 0.57 eV; (0/−1) unsettled at 0.60 eV; (−1/−2) at 1.31 eV. That study's energy at a charge of −1 isn't plain r²SCAN's, whose self-interaction tends to spread a carrier. The trapped hole's energy is taken from its orbital, as calculated in the same structure without that carrier.", "At a charge of −2, its 6 nearest S (at first 2.53 to 2.61 Å away) move by under 0.05 Å on average. At a charge of 0, its 6 nearest S (at first 2.53 to 2.61 Å away) move by up to 0.1 Å outwards and 0.4 Å inwards, and two S have formed a bond of 2.12 Å. At a charge of +2, one S atom nearby moves 2.4 Å, into the empty site, and then has 2 S at 2.14 Å.", "With self-interaction taken out, the study in r²SCAN traps a hole 1.31 eV from the valence-band top, at a charge of −1. Methods can differ by half an eV or more on such a carrier, even on one structure.", "The study in r²SCAN has these doubts, which the hybrid hasn't tested. With the Fermi level at the valence-band top, Al on Mg's site and a distant vacancy of Al together cost 1.1 eV less, so there this vacancy may turn into such a pair.", "HSE06 often makes so wide a gap too narrow, by a few tenths of an eV or, in the widest, by over 2 eV, so levels may lie further from one edge or both than is given, and one just inside the true gap may be missed."]}, "run_times": {"this_property": ["Our DFT code, r²SCAN single point, 2 runs (9 atoms): 6 s (300 k-points) and 8 s (72 k-points) on 4 vCPUs (AMD EPYC).", "Our DFT code, r²SCAN single point with band energies, 2 runs (9 atoms, 72 k-points): 7 s (bands at 26 k-points) and 11 s (bands at 74 k-points) on 4 vCPUs (AMD EPYC).", "Our DFT code, HSE06 single point with band energies (9 atoms, 72 k-points, bands at 1 k-point): 22 s on 16 vCPUs (AMD EPYC).", "Our DFT code, r²SCAN single point with band energies (9 atoms, 144 k-points, bands at 4 k-points): 6 s on 4 vCPUs (Intel Xeon 6975P-C).", "Our DFT code, r²SCAN DFPT Γ-point phonons, permittivity and Born charges with their ground state (9 atoms, 144 k-points, further k-points of its own for the field's response): 74 s on 4 vCPUs (Intel Xeon 6975P-C).", "pydefect, finite-size charge corrections, 43 runs: 2 to 4 s each on 4 vCPUs, summing to 1.8 min.", "Its runs, timed or not, include those on the perfect crystal, and the semilocal search for the defect's structures."]}}